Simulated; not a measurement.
{"formula": "Ti3Cu2Au", "space_group": "P4mm", "property": "altermagnetism and spin splitting", "method": {"name": "r²SCAN", "program": "dft", "known_error": "Its classing of a given order agreed with a second analysis for all 137 antiferromagnets in our tests, so it is as sure as the calculated order and structure."}, "notes": ["The values leave out spin–orbit coupling.", "The remaining notes are on the crystal's structure and ground state.", "r²SCAN can give a metal moments that are too large, or that the real one lacks, and can choose the wrong order."], "caution": "The crystal's structure or ground state is in some doubt; see the notes after the results.", "values": {"is_altermagnet": false, "largest_spin_moment_within_a_sphere_μB": 0.49}, "structure": {"cell": {"a": 3.166, "c": 9.082}, "sites": [["Ti", "1a", 0, 0, 0], ["Ti", "1a", 0, 0, 0.3305], ["Ti", "1b", 0.5, 0.5, 0.5164], ["Cu", "1a", 0, 0, 0.6672], ["Cu", "1b", 0.5, 0.5, 0.1688], ["Au", "1b", 0.5, 0.5, 0.8313]], "relaxed_in": "r²SCAN", "starting_structure": "a calculated one from the Open Quantum Materials Database"}, "ground_state": {"method": "r²SCAN", "program": "dft", "energy_above_hull_meV_per_atom": 80, "magnetic_order": "antiferromagnetic", "kind_of_order_is_decided_in_this_method": false}, "notes_on_the_results": {"notes": ["In the calculated order, spins are parallel out to 8.95 Å, and opposed in all of the Ti1–Ti1 pairs at 9.08 Å and in none at 9.50 Å. An element's sites are numbered as they come in the structure. The real crystal's pattern can be another.", "It isn't an altermagnet, since a translation takes one spin's atoms to the other's, which makes the two spins' bands the same at every k-point. None of the orders that were searched is one.", "The remaining notes are on the crystal's structure and ground state.", "The magnetic order is undecided, since the lowest states are too close to rank with confidence."]}}